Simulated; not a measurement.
{"material": "NiGa₅ with Pb on 4 of 20 Ga sites", "family": "alloyed compounds of solder joints and wire bonds", "design": {"compound": "NiGa5", "pad_additive": "none", "pad_percent": 20, "solder_additive": "Pb", "solder_percent": 20}, "formula": "NiGa4Pb", "started_from": "a structure of the plain compound from a list of calculated crystals, which a learned potential may have relaxed", "space_group_of_that_start": "I4/mcm", "method": "r²SCAN, at 0 K, with the cell and atoms relaxed and without spin–orbit coupling", "check_against_measurements": {"summary": "For plain compounds the change of volume passed its check against diffraction, where differences between two missed by 1.6 percentage points (root mean square, 106 crystals), or 2.1 for those of Fe and Co (19). So did an additive's effect on it in alloys without Fe or Co, missing by 0.8 in 10 series. The heat was compared with calorimetry on 52 crystals, and on 11 additions, whose effects it missed by 3.7 kJ for each mole of atoms, against a bar of 2.5, and the energy above rivals is unchecked.", "properties": {"change of volume": {"bar": "missed, with an error in an additive's effect of 1.01 percentage points in alloys with Fe or Co, the only ones that missed, against a bar of 1 and 1.7 for predicting no change", "least_change_taken_as_resolved": "2.2 percentage points"}, "heat of reaction": {"bar": "missed, with an error in a change of 11 kJ for each mole of atoms, against a bar of 8 and 27 for predicting no change", "least_change_taken_as_resolved": "11.1 kJ/mol of atoms"}}}, "warnings": "The compound is in the lowest of the ordered structures that were tried, which isn't always the one that is known, and it may form only when hot or under pressure. Most measured compounds of Cu, Ni, Fe and Co give out more heat than is calculated, so a positive heat needn't mean that one doesn't form. The rivals are the elements and a list of binary compounds, calculated in the same way, with no solid solutions or ternary compounds. Phonons aren't tested.", "volume_change_on_forming_from_the_solid_elements_percent": -3.81, "heat_of_formation_kJ_per_mole_of_atoms": -8.97, "energy_above_its_rivals_kJ_per_mole_of_atoms": 8.21, "rivals_lowest_mixture_by_shares_of_the_atoms": {"Ga": 0.417, "Pb": 0.167, "Ni2Ga3": 0.417}, "largest_move_of_an_atom_on_relaxing_angstrom": 1.05, "largest_strain_of_the_cells_shape_percent": 17.9, "passes_the_test_of_stability": false, "test_of_stability": "On relaxing, no atom moves by over 0.6 Å and the cell's shape strains by at most 12%. The crystal also lies at most 5 kJ for each mole of atoms above its rivals, or, if the compound without additives already lies above its own rivals, at most 5 kJ more than that.", "volume_cubic_angstrom_per_atom": 18.988, "density_g_per_cm3": 7.94, "structure_before_relaxing": {"cell_angstrom": [[6.9454, 0.0, 0.0], [-0.5293, 6.9252, 0.0], [0.0, 0.0, 9.4406]], "symbols": ["Ga", "Ga", "Ga", "Ga", "Ga", "Ga", "Ga", "Ga", "Ga", "Ga", "Ni", "Ni", "Ga", "Ga", "Ga", "Pb", "Ga", "Pb", "Ga", "Pb", "Ga", "Pb", "Ni", "Ni"], "fractional_positions": [[0.25, 0.25, 0.75], [0.75, 0.75, 0.75], [0.50742, 0.79357, 0.5], [0.20643, 0.49258, 0.5], [0.85692, 0.14308, 0.65049], [0.85692, 0.14308, 0.34951], [0.49258, 0.20643, 0.5], [0.79357, 0.50742, 0.5], [0.14308, 0.85692, 0.34951], [0.14308, 0.85692, 0.65049], [0.0, 0.5, 0.75], [0.5, -0.0, 0.75], [0.75, 0.75, 0.25], [0.25, 0.25, 0.25], [0.00742, 0.29357, -0.0], [0.70643, 0.99258, 0.0], [0.35692, 0.64308, 0.15049], [0.35692, 0.64308, 0.84951], [0.99258, 0.70643, 0.0], [0.29357, 0.00742, 0.0], [0.64308, 0.35692, 0.84951], [0.64308, 0.35692, 0.15049], [0.5, 0.0, 0.25], [0.0, 0.5, 0.25]]}, "structure_after_relaxing": {"cell_angstrom": [[6.4698, 0.1942, -0.1481], [-0.4563, 6.461, 0.0699], [-1.0092, 0.7795, 10.9095]], "symbols": ["Ga", "Ga", "Ga", "Ga", "Ga", "Ga", "Ga", "Ga", "Ga", "Ga", "Ni", "Ni", "Ga", "Ga", "Ga", "Pb", "Ga", "Pb", "Ga", "Pb", "Ga", "Pb", "Ni", "Ni"], "fractional_positions": [[0.28514, 0.20857, 0.71128], [0.80176, 0.72401, 0.71414], [0.51193, 0.79105, 0.50454], [0.20788, 0.48989, 0.50494], [0.88752, 0.11617, 0.61373], [0.8172, 0.17684, 0.3627], [0.48807, 0.20895, 0.49546], [0.79212, 0.51011, 0.49506], [0.11248, 0.88383, 0.38627], [0.1828, 0.82316, 0.6373], [0.02684, 0.45708, 0.69656], [0.55064, -0.02374, 0.69406], [0.71486, 0.79143, 0.28872], [0.19824, 0.27599, 0.28586], [0.01954, 0.37181, -0.07717], [0.73056, 0.97694, -0.03919], [0.31037, 0.68863, 0.23203], [0.40704, 0.60355, 0.85272], [0.98046, 0.62819, 0.07717], [0.26944, 0.02306, 0.03919], [0.68963, 0.31137, 0.76797], [0.59296, 0.39645, 0.14728], [0.44936, 0.02374, 0.30594], [-0.02684, 0.54292, 0.30344]]}, "additives_sites": "One ordered arrangement, the lowest that the learned potential PET-MAD found on relaxing candidates. It also gave the starting volume.", "unused_percentage": "Where the design's additive is \"none\", nothing is added, and the percentage beside it has no effect.", "run_times": ["search of arrangements with the learned potential PET-MAD (24 atoms): 174 s on 16 vCPUs (AMD EPYC).", "r²SCAN relaxation of the cell (24 atoms): 4,345 s on 16 vCPUs (Intel Xeon).", "r²SCAN relaxation of the cell (24 atoms): 738 s on 60 vCPUs (Intel Xeon).", "r²SCAN bands in the DFT code (24 atoms): 62 s on 60 vCPUs (Intel Xeon)."]}